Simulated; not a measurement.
{"material": "amorphous Si₅₀La₃₉Zr₁₁ oxynitride with 20% N", "nominal_atomic_percent": {"La": 14.77, "N": 12.43, "O": 49.71, "Si": 18.93, "Zr": 4.17}, "how_its_cells_were_made": "The learned potential PET-MAD-S 1.6 cooled 6 melts of about 100 atoms (starting temperature 4000 to 4300 K) at 87 to 94 K/ps, with its pressure corrected to DFT's, to 45% of their starting temperature, and then to 300 K in a few ps. VASP, in r²SCAN+rVV10 without spin, then relaxed each glass's atoms and volume at 0 K. Springs kept the hot anions from pairing. So fast a quench leaves more disorder than a real glass has, and the composition may really crystallise or unmix.", "cell": "Number 4 of 6. One cell's values scatter about the glass's.", "atoms_in_the_cell": {"La": 16, "N": 12, "O": 50, "Si": 19, "Zr": 3}, "structure": {"method": "A learned potential's quench, last relaxed in r²SCAN+rVV10 by our DFT code.", "cubic_cell_side_angstrom": 11.138, "positions_angstrom": {"La": [[3.72, 5.64, 6.41], [2.07, 3.35, 1.55], [0.65, 8.64, 7.07], [3.99, 8.62, 9.32], [9.67, 1.75, 2.27], [7.22, 9.34, 2.66], [8.77, 4.92, 5.76], [2.33, 10.99, 3.4], [2.1, 1.44, 8.0], [1.26, 5.45, 9.2], [5.57, 1.26, 0.55], [1.42, 7.89, 1.45], [7.52, 8.79, 7.43], [6.06, 2.44, 7.38], [9.62, 0.66, 5.55], [6.08, 5.15, 2.68]], "N": [[4.34, 4.2, 0.34], [0.09, 11.0, 8.36], [6.94, 9.2, 5.07], [6.5, 4.93, 6.64], [8.09, 8.33, 10.51], [2.34, 6.77, 4.62], [3.8, 6.13, 2.28], [5.97, 7.1, 8.66], [10.23, 4.6, 8.12], [10.08, 3.58, 0.43], [9.96, 6.25, 10.32], [10.66, 6.19, 4.58]], "O": [[1.44, 4.56, 5.81], [7.9, 1.25, 4.06], [10.54, 8.78, 0.49], [4.3, 10.3, 0.04], [9.09, 6.9, 7.54], [2.57, 10.03, 7.28], [1.01, 2.93, 9.86], [10.16, 9.37, 5.48], [3.03, 2.33, 3.93], [5.56, 2.05, 4.84], [9.6, 10.62, 3.25], [8.2, 5.73, 3.61], [1.12, 0.77, 5.25], [0.75, 1.81, 2.76], [7.8, 5.37, 9.2], [4.94, 8.98, 6.89], [10.88, 1.03, 0.13], [8.52, 0.08, 7.55], [3.83, 3.07, 6.43], [4.52, 0.56, 7.22], [6.47, 7.4, 1.57], [8.58, 2.75, 6.93], [7.33, 10.77, 0.67], [5.71, 4.3, 9.06], [4.85, 7.48, 4.53], [9.1, 10.73, 10.01], [4.59, 4.46, 4.37], [4.62, 2.16, 9.59], [0.69, 9.16, 3.43], [6.48, 2.68, 2.37], [2.09, 5.73, 0.28], [2.28, 7.02, 7.82], [10.5, 8.56, 9.12], [9.72, 2.02, 9.14], [0.05, 2.38, 6.93], [4.51, 6.87, 10.86], [3.23, 8.7, 2.79], [3.18, 4.3, 8.85], [4.15, 10.11, 4.99], [7.85, 5.26, 0.68], [1.22, 4.48, 3.34], [1.81, 8.6, 10.25], [2.23, 0.2, 9.97], [1.7, 10.32, 1.09], [6.53, 10.13, 9.29], [9.36, 8.08, 3.17], [10.09, 2.85, 4.41], [3.26, 1.24, 1.18], [5.72, 0.25, 2.82], [10.17, 5.99, 1.8]], "Si": [[4.19, 2.98, 4.84], [2.91, 11.06, 0.28], [10.3, 9.28, 3.85], [10.76, 2.45, 10.52], [9.48, 5.16, 0.52], [3.99, 10.35, 6.62], [9.28, 5.82, 8.75], [4.36, 3.76, 9.82], [1.11, 5.62, 4.55], [9.96, 3.02, 7.75], [9.66, 0.29, 8.67], [9.75, 7.97, 10.45], [5.35, 8.89, 5.21], [3.72, 5.78, 0.65], [6.44, 5.55, 8.19], [9.63, 6.45, 3.29], [7.66, 10.0, 10.42], [3.5, 7.26, 3.51], [6.42, 1.52, 3.53]], "Zr": [[0.45, 10.17, 10.32], [6.72, 6.76, 10.82], [0.91, 2.74, 4.73]]}}, "density": {"method": "The volume that VASP's r²SCAN+rVV10 gave after the learned potential's quench.", "known_error": "It was 4% from the measured density (root mean square) in 45 oxide glasses and dense films.", "g_per_cm3": 4.8}, "thermal_conductivity": {"method": "Calculated by the harmonic theory of Allen and Feldman, in r²SCAN+rVV10 without spin, by our plane-wave PAW DFT code. That relaxed the cell's atoms again at its volume, to 0.003 eV/Å, and found its force constants by perturbation theory, at 500 eV and Γ. They were interpolated to 4×4×4 wavevectors, with the long-ranged forces of the Born charges. A mode's diffusivity sums its couplings to the others by the heat flux, and we gave that sum's delta function a Gaussian's standard deviation of 1.2 meV, which is four spacings of the lower half of the modes. The modes have Bose–Einstein statistics, and the structure is frozen at every temperature. Anharmonicity, the long free paths of sound waves, any electrons' heat and a film's interfaces are left out.", "known_error": "It usually reads low, and it failed its check on films. For about 55 bulk oxide glasses at room temperature, it gave a median 0.8 of the measured value, and 0.65 to 1.1 for eight in ten. About a quarter of those were measured as diffusivities, which we multiplied by our own heat capacities. For 19 oxide and nitride films the median was 0.8 too, but that range was 0.5 to 1.6, and it predicted the changes between one laboratory's films no better than assuming none. In–Zn and In–Ga–Zn oxides read 0.45 to 0.75, and no oxide of Hf or Zr could be checked. Other temperatures are nearly unchecked, and the cold values can be much lower still, as Si₃N₄'s was at 100 K.", "at_300_k_w_per_m_k": 0.668, "along_x_y_and_z_at_300_k_w_per_m_k": [0.656, 0.7, 0.649], "by_temperature_w_per_m_k": {"100 K": 0.361, "150 K": 0.482, "200 K": 0.567, "250 K": 0.626, "300 K": 0.668, "400 K": 0.723, "500 K": 0.756, "600 K": 0.776}}, "dielectric_response": {"method": "Perturbation theory in r²SCAN+rVV10 by our DFT code, on a shifted 2×2×2 mesh, with the ions' part from the harmonic modes at Γ. One soft mode can dominate that part in a cell.", "known_error": "These weren't themselves checked against measurements. In 356 oxide cells both constants were a median 2% above those of a method in VASP, whose static constant erred by about 25% against measured oxides. That one was 1.6 to 1.8 times too high for five of nine films with much La or Zr, and only 0.4 to 0.6 of the four highest measured constants, those of Nb₂O₅, SrTa₂O₆, LaLuO₃ and a bismuth borate.", "electronic_dielectric_constant": 3.81, "static_dielectric_constant": 18.0, "mean_born_charges_e": {"La": 4.11, "N": -2.52, "O": -2.17, "Si": 3.14, "Zr": 4.52}}, "run_times": ["r²SCAN+rVV10 relaxation, perturbation theory with a field and Allen–Feldman sums in our DFT code (100 atoms): 544 s on 16 vCPUs (AMD EPYC)."]}